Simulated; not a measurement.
{"property": "cleavage", "host": "PdCoO2", "host_structure": "delafossite", "plane": "(0 0 0 1)", "series": ["The cleavage of delafossite PdCoO2", "The cleavage of delafossite crystals on (0 0 0 1)"], "definition": "The work of separation is the energy to part the crystal at a cut, per unit area, and so is the sum of the two new faces' energies. The rigid one moves the two sides apart with no atom relaxed, and the traction is its slope with the opening. The cut is the one with the lowest relaxed work that was found in the plane's own cell, and the lowest work also counts any wider cell that was searched. Griffith's toughness is the stress intensity at which a sharp mode-I crack on this plane releases the lowest work, by anisotropic elasticity in plane strain. It is given as a range over the directions of the crack's front. It leaves out lattice trapping and plastic flow, so a ductile metal's real toughness is far higher. The z axis is the plane's normal, so a slab's upper face is (0 0 0 1).", "method": "r²SCAN in VASP 6.6.1 (a patched build), on 12 atoms that are 17.8 Å thick, in a cell of 2.83 × 2.83 Å at 60°, with about 12.5 Å of vacuum once they're apart. The learned potential PET-MAD ranked 2 cuts of the plane's own cell, and searched the lowest for other forms, in 60 relaxations from shakes and bursts of heat. It searched 1 doubled cell and the 2×2 one likewise, for reconstructions and stepped cuts, in 324 more. r²SCAN then relaxed the starts that are listed, and every value and structure here is DFT's. No atom was added or removed, and a reconstruction of a longer period would be missed. Forms in which N or O pairs as in a molecule were left out, where there was any other. Proposed forms in which a layer peels off were left out, since in a metastable crystal they begin another phase. So were clean faces on which the search's heat or hard shakes had put an atom on another element's site, or sunk one metal below another, which takes diffusion. The slab's middle, with 4 of its atoms, was held as in the crystal. The rest was relaxed on 100 k-points, and the energy is on 289 k-points, with Methfessel–Paxton smearing of 0.2 eV and, where its faces differ, a dipole correction. A relaxation had that only if the slab has a gap and its two vacuum levels differ by over 1 eV. The closed cell has the same points in the plane, and its cut was opened by lengthening its third vector, with fewer points along that as it opens, which can move the curve's tail by up to 3% of the work. All values are from plane waves to 600 eV and the PAW datasets Pd_sv_GW, Co_sv_GW and O_GW_new. Stresses were corrected for the basis's Pulay stress. Moments, parallel on each face, were tried on any d elements among the atoms that lose bonds. A magnetic state is given if it's over 4 meV lower, so where moments are just setting in, a traction can be too high by a few per cent of the peak. PBEsol, RPBE and r²SCAN+rVV10 repeated the key energies, and the traction at r²SCAN's peak, as single points on its structures, strained to their own lattices, but for r²SCAN+rVV10, which is on r²SCAN's. The other functionals had the starting moments of r²SCAN's magnetic states, and tried no others. Bader's charges are from critic2. Neighbours are listed out to 2.31 Å, or to 1.22 times the nearest one's distance if that is more, and gaps are those on the k-mesh. There is no spin–orbit coupling, zero-point motion or temperature.", "known_errors": "The main method missed its check against published measurements, most of them taken from abstracts or at second hand: Griffith's toughness was off by 64% (1.3 MPa√m) at the median of 12 measured planes of metallic crystals, and too low in 9, as plastic flow adds to the real one, and the order was right in 60% of the pairs whose measurements differ by over 30%. The plane of lowest toughness was one that is seen to cleave most readily in 36 of 47 crystals. In a sample of planes, a finer k-mesh or a thicker slab moved the work by under 1%, but by 3% where a face reconstructs deeply. Single points in a second code, our DFT code, on the same structures gave most works within 2%, and all within about 4%. With dispersion a slab still attracts its images: twice the vacuum raised such functionals' works by up to 0.013 J/m², which is 3% of a layered crystal's. A harder search of the wider cells was then added wherever a wider form competes, except in metallic elements, but such a plane may have a still lower one. The traction is that of the cut of the lowest rigid work, and on the learned potential another cut's peak is over 10% lower in 4% of planes.", "doubts": ["Some of these results are doubtful; see the notes after them."], "rigid_work_of_separation_J_per_m2": {"r2SCAN": 4.34, "PBEsol": 3.82, "RPBE": 2.75, "r2SCAN+rVV10": 4.9}, "relaxed_work_of_separation_J_per_m2": {"r2SCAN": 4.05, "PBEsol": 3.67, "RPBE": 2.59, "r2SCAN+rVV10": 4.72}, "agreement_on_the_lowest_work": "The methods span 2.13 J/m², or 57% of their mean size.", "peak_traction_GPa": {"r2SCAN": 38.3, "PBEsol": 35.9, "RPBE": 26.6, "r2SCAN+rVV10": 40.4}, "agreement_on_the_traction": "The methods span 13.8 GPa, or 39% of their mean size.", "opening_at_the_peak_r2SCAN_ang": 0.38, "Griffith_toughness_r2SCAN_MPa_sqrt_m": [1.16, 1.16], "stiffness_along_the_normal_r2SCAN_GPa": 600, "cut": {"bonds_broken_in_the_cell": "1 Pd–O of 2.00 Å", "outermost_atoms": "1 O on the upper face and 1 Pd on the lower", "gap_between_its_atomic_planes_ang": 2.0, "bonds_broken_per_nm2": 14.4, "rigid_work_per_broken_bond_r2SCAN_eV": 1.88}, "perfect_crystal_r2SCAN": {"space_group": "R-3m (166)", "conventional_cell_to_which_the_indices_refer": {"a_ang": 2.827, "c_ang": 17.753, "gamma": 120.0}, "atoms": [{"element": "Pd", "neighbours_ang": "2 O at 1.999", "bader_charge_e": 0.47}, {"element": "O", "neighbours_ang": "3 Co at 1.894, 1 Pd at 1.999", "bader_charge_e": -0.97}, {"element": "Co", "neighbours_ang": "6 O at 1.894", "bader_charge_e": 1.47}]}, "rigid_opening_r2SCAN": {"columns": ["opening_ang", "energy_J_per_m2", "traction_GPa", "largest_moment_muB"], "rows": ["0 | 0.0 | -0.13 | –", "0.15 | 0.238 | 28.4 | –", "0.3 | 0.742 | 37.4 | –", "0.38 | 1.044 | 38.3 | –", "0.45 | 1.311 | 37.6 | –", "0.6 | 1.837 | 33.2 | 0.23", "0.8 | 2.428 | 25.8 | 0.45", "1.05 | 2.943 | 16.6 | 0.6", "1.4 | 3.4 | 9.94 | 0.56", "1.9 | 3.8 | 5.2 | 0.54", "2.6 | 4.023 | 2.06 | 0.52", "3.6 | 4.143 | 0.52 | 0.52", "apart | 4.343 | – | 0.54"]}, "starts_on_the_coarser_mesh_r2SCAN": [{"start": "the rigid cut", "work_J_per_m2": 4.46}, {"start": "a trial of moments", "work_J_per_m2": 4.15}, {"start": "a shake of the best", "work_J_per_m2": 4.05, "ended": "as the one given"}], "relaxed_slab_r2SCAN": {"work_function_eV": {"upper_face": 7.81, "lower_face": 4.59}, "moment_muB_per_cell": 0.37, "outermost_atoms_of_the_upper_face": [{"element": "O", "depth_ang": 0.0, "moved_outwards_ang": -0.05, "moved_sideways_ang": 0.0, "neighbours_ang": "3 Co at 1.857", "bader_charge_e": -0.81, "moment_muB": -0.11}, {"element": "Co", "depth_ang": 0.88, "moved_outwards_ang": 0.02, "moved_sideways_ang": 0.0, "neighbours_ang": "3 O at 1.857, 3 O at 1.907", "bader_charge_e": 1.53, "moment_muB": -0.28}, {"element": "O", "depth_ang": 1.87, "moved_outwards_ang": 0.0, "moved_sideways_ang": 0.0, "neighbours_ang": "3 Co at 1.907, 1 Pd at 1.987", "bader_charge_e": -0.97, "moment_muB": -0.01}], "outermost_atoms_of_the_lower_face": [{"element": "Pd", "depth_ang": 0.0, "moved_outwards_ang": 0.07, "moved_sideways_ang": 0.0, "neighbours_ang": "1 O at 2.064", "bader_charge_e": 0.21, "moment_muB": 0.57}, {"element": "O", "depth_ang": 2.06, "moved_outwards_ang": 0.0, "moved_sideways_ang": 0.0, "neighbours_ang": "3 Co at 1.892, 1 Pd at 2.064", "bader_charge_e": -0.95, "moment_muB": 0.08}], "structure": {"cell_ang": [[2.827, 0.0, 0.0], [1.414, 2.448, 0.0], [0.0, 0.0, 28.3]], "atoms_ang": ["Pd 1.410 0.818 6.184", "O 1.410 0.818 8.248", "Co -0.003 0.002 9.205", "O -1.417 -0.814 10.168", "Pd 2.827 1.633 12.168", "O 2.827 1.633 14.166", "Co 1.414 0.816 15.126", "O 0.000 0.000 16.087", "Pd 4.244 2.447 18.093", "O 4.243 2.448 20.079", "Co 2.830 1.631 21.066", "O 1.416 0.815 21.950"]}}, "notes_on_the_results": {"doubts": ["r²SCAN gave the host's atoms at the faces moments of up to 0.57 μB, though the crystal isn't a magnet. It tends to overstate metals' magnetism."]}, "run_times": ["r²SCAN relaxation of the crystal, in VASP (4 atoms): 3,865 s on 16 vCPUs (AMD EPYC).", "a search of cuts and their faces on the learned potential PET-MAD (12 atoms): 86 s on 16 vCPUs (AMD EPYC).", "r²SCAN relaxation of a slab, in VASP, 2 runs (12 atoms): 650 to 699 s each on 16 vCPUs (AMD EPYC).", "r²SCAN relaxation of a slab, from a shake, in VASP (12 atoms): 6,367 s on 16 vCPUs (Intel Xeon).", "r²SCAN single point of the closed cell, in VASP (12 atoms): 369 s on 16 vCPUs (AMD EPYC).", "r²SCAN single point of a slab, in VASP, 2 runs (12 atoms): 1,078 to 3,220 s each on 16 vCPUs (AMD EPYC, Intel Xeon).", "r²SCAN single point of a partly opened cut, in VASP, 11 runs (12 atoms): 271 to 2,465 s each on 16 vCPUs (AMD EPYC, Intel Xeon).", "PBEsol relaxation of the crystal, in VASP (4 atoms): 361 s on 16 vCPUs (AMD EPYC).", "PBEsol single point of the closed cell, in VASP (12 atoms): 184 s on 16 vCPUs (AMD EPYC).", "PBEsol single point of a slab, in VASP, 3 runs (12 atoms): 1,409 to 2,061 s each on 16 vCPUs (AMD EPYC).", "PBEsol single point of a partly opened cut, in VASP (12 atoms): 168 s on 16 vCPUs (AMD EPYC).", "RPBE relaxation of the crystal, in VASP (4 atoms): 553 s on 16 vCPUs (AMD EPYC).", "RPBE single point of the closed cell, in VASP (12 atoms): 250 s on 16 vCPUs (AMD EPYC).", "RPBE single point of a slab, in VASP, 3 runs (12 atoms): 1,003 to 1,451 s each on 16 vCPUs (AMD EPYC).", "RPBE single point of a partly opened cut, in VASP (12 atoms): 258 s on 16 vCPUs (Intel Xeon).", "r²SCAN+rVV10 single point of the closed cell, in VASP (12 atoms): 372 s on 16 vCPUs (AMD EPYC).", "r²SCAN+rVV10 single point of a slab, in VASP, 3 runs (12 atoms): 1,653 to 10,495 s each on 16 vCPUs (AMD EPYC, Intel Xeon).", "r²SCAN+rVV10 single point of a partly opened cut, in VASP (12 atoms): 463 s on 16 vCPUs (AMD EPYC).", "a search of faces in a wider cell on the learned potential PET-MAD, 2 runs (24 to 48 atoms): 252 to 826 s each on 16 vCPUs (AMD EPYC).", "r²SCAN phonons and stiffness of the unstrained crystal, in VASP (32 atoms): 26,550 s on 32 vCPUs (Intel Xeon)."]}